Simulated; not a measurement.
{"material": "amorphous SiO₂/largely crystalline HfO₂ with an oxide layer of 75% Tl and 25% Lu", "family": "dipole layers between amorphous silica and largely crystalline hafnia", "design": {"dopant": "Tl", "codopant": "Lu", "share": 25}, "added_cations_1e14_per_cm2": {"Lu": 1.81, "Tl": 5.44}, "method": "Learned potentials made this structure. NEP89 quenched the two films, and PET-MAD relaxed them, and then, with every mass set to 25 u, melted the middle of the stack at 5000 K, held it at 3200 K for 4.5 ps, cooled it to 1400 K in 9 ps and then to 100 K, and relaxed it. r²SCAN at 500 eV (PAW, Γ point, dipole correction) then relaxed it for up to 12 steps, towards 0.12 eV/Å. Atoms tagged 0 stayed where the potentials put them, and those tagged 2 moved as one body. The undoped stacks' and crystalline oxides' values were calculated beforehand in the DFT code, with the same PAW files. A threshold shift is the vacuum step of a blank, which is the same stack with a layer of HfO₂, less this stack's.", "check_against_measurements": "This method missed its check: for six elements, differences between mean shifts were 0.32 V off, where 0.25 was allowed and predicting no change gives 0.44. That supports a large change's direction, and not its size. The other quantities are unchecked. No measured shift was compared for Lu. No measured shift was compared for Tl.", "limits": "There is no silicon channel, gate metal or fixed charge, and the layer was put at the interface by hand. The potentials have no explicit long-range electrostatics. PET-MAD's energies favour large dipoles more than r²SCAN's do, so it probably exaggerates differences between layers. The slab's free faces can set its gap. The melt's height is fixed by an assumed volume for each oxide, which the added thickness mostly repeats.", "note": "This is one small glass. Its step scatters from glass to glass by 0.6 to 1.2 V, depending on the layer, so only the mean of many is a prediction. A state's shares are as the DFT code divides it among the atoms, and another division would give other shares.", "zero_of_the_shifts": "The blank only adds HfO₂ to HfO₂, which should shift nothing, yet its vacuum step lies 0.26 ± 0.05 V from that of the stack with no layer, for an unknown cause. So the zero of these shifts is unsure by about that much, and those from the blank were mostly more negative than the measured ones.", "threshold_shift_of_all_cells_V": {"mean": -0.872, "standard_error": 0.071, "cells": 125, "mean_from_the_stack_with_no_layer": -0.607}, "r2SCAN": {"vacuum_step_hafnia_less_silica_eV": -0.233, "slab_gap_eV": 3.486, "highest_filled_state_shares": {"Si": 0.01, "O": 0.57, "Hf": 0.03, "Tl": 0.37, "Lu": 0.03}, "lowest_empty_state_shares": {"Si": 0.02, "O": 0.38, "Hf": 0.07, "Tl": 0.5, "Lu": 0.04}, "threshold_shift_V": -1.185, "largest_force_left_eV_per_angstrom": 0.109, "dopants": {"Lu": {"effective_coordination_number": 5.42, "oxygen_bond_angstrom": 2.199, "share_of_its_oxygens_on_Si": 0.09, "share_of_its_oxygens_on_Hf": 1.0}, "Tl": {"effective_coordination_number": 3.52, "oxygen_bond_angstrom": 2.633, "share_of_its_oxygens_on_Si": 0.68, "share_of_its_oxygens_on_Hf": 0.47}}, "Si_O_Si_bridges": 43, "oxygens_on_one_Si": 10, "O_O_bonds": 0}, "structure_from_the_learned_potentials": {"cell_angstrom": [10.5, 10.5, 29.0], "elements": "Si O O Si Si Si Si O O Si Si O Si O O O O O O Si O O Si O O O O Si O Si O Si O O O O O O Si O O O Si O Si O Si Si O Si O Si Si O O Si O O O O O O O Si O Si O O O O O O O O O Hf Hf Hf O O O Hf O Hf O Hf O Hf Hf Hf O O O Hf O O Hf Hf O O Hf Hf O O O Hf O O Hf O O Hf O O O O O Hf Hf O O Hf O O Hf O O Hf Hf O O O O O O O O O O O Hf O O O Tl Tl Tl O O Lu Tl Tl O O O Lu O Tl", "tags": "00011000001101010111011001100101111101110100111110001101111001001010101012121222221222212211211211212121112211121121212211221222211121121121112211111111111111", "positions_angstrom": [[0.76, 0.581, 5.895], [4.452, 4.374, 8.061], [8.65, 3.185, 6.784], [2.203, 3.68, 11.826], [10.029, 4.913, 10.506], [4.683, 7.5, 6.595], [5.706, 1.906, 5.988], [0.191, 9.733, 6.602], [2.17, 0.05, 5.243], [8.631, 1.666, 6.195], [6.264, 7.183, 10.523], [4.645, 7.249, 10.328], [9.533, 9.768, 7.744], [0.771, 4.073, 11.138], [4.379, 6.017, 5.982], [8.783, 4.752, 11.542], [1.183, 1.844, 6.82], [0.941, 0.692, 10.642], [6.276, 8.98, 13.945], [7.281, 10.249, 13.791], [5.341, 3.475, 5.723], [5.991, 0.156, 9.568], [7.252, 4.769, 12.167], [3.704, 10.429, 7.498], [3.813, 7.754, 7.951], [6.909, 8.619, 10.869], [10.434, 6.473, 10.355], [9.352, 4.511, 7.388], [2.787, 3.875, 6.084], [6.127, 5.137, 15.011], [4.206, 8.718, 5.604], [6.091, 8.154, 15.338], [10.452, 9.617, 9.009], [6.882, 5.122, 16.424], [6.461, 3.526, 11.58], [6.936, 0.31, 12.267], [7.197, 1.58, 5.445], [8.649, 0.156, 10.455], [3.189, 4.382, 9.166], [7.172, 4.734, 13.802], [8.646, 0.603, 7.438], [2.295, 4.013, 13.404], [1.56, 3.396, 7.032], [2.054, 3.38, 8.577], [3.293, 7.287, 9.402], [4.816, 4.184, 15.088], [0.883, 7.565, 11.142], [2.603, 0.781, 10.889], [2.084, 8.078, 10.113], [7.62, 7.162, 7.743], [9.89, 1.242, 5.202], [4.726, 0.668, 8.528], [7.081, 10.205, 10.739], [3.251, 10.097, 11.678], [8.622, 8.436, 7.74], [10.229, 10.142, 10.49], [7.052, 6.686, 9.184], [3.612, 1.21, 9.607], [3.398, 4.16, 10.759], [9.582, 4.357, 8.984], [0.354, 4.46, 6.753], [10.429, 8.882, 11.478], [4.675, 0.869, 5.268], [4.265, 4.461, 6.437], [8.799, 9.788, 14.215], [3.661, 10.243, 5.873], [2.602, 5.868, 9.076], [8.454, 5.859, 7.159], [1.474, 7.024, 12.506], [5.608, 1.663, 7.605], [6.591, 6.195, 11.729], [6.298, 7.531, 6.856], [10.053, 5.119, 20.233], [6.568, 1.639, 23.796], [7.319, 8.437, 16.39], [5.13, 1.638, 22.27], [6.098, 1.673, 18.658], [10.386, 5.133, 22.266], [6.243, 10.386, 21.983], [9.013, 5.132, 23.734], [3.717, 6.893, 21.79], [10.38, 1.637, 22.267], [4.879, 8.723, 16.261], [5.128, 8.639, 22.276], [3.715, 10.391, 21.787], [7.716, 10.386, 23.368], [8.975, 3.377, 21.782], [3.726, 6.855, 19.688], [7.718, 6.885, 23.368], [7.719, 3.382, 23.366], [9.964, 3.457, 18.087], [2.042, 0.004, 17.999], [3.757, 8.643, 23.748], [0.811, 8.677, 18.082], [7.277, 0.157, 17.878], [8.969, 6.887, 21.783], [3.342, 0.017, 19.63], [8.747, 10.373, 19.669], [1.316, 8.638, 23.795], [7.666, 8.5, 19.359], [2.466, 6.887, 23.372], [8.842, 3.428, 19.632], [6.252, 3.386, 21.975], [7.691, 5.415, 19.377], [1.9, 3.235, 16.623], [3.43, 3.56, 19.69], [1.002, 3.385, 21.975], [6.574, 5.133, 23.796], [3.06, 3.176, 15.115], [3.124, 1.217, 15.077], [7.515, 1.502, 20.054], [2.468, 3.385, 23.369], [4.756, 3.329, 18.172], [2.456, 8.402, 19.308], [0.995, 6.887, 21.982], [4.901, 8.773, 20.056], [0.993, 10.388, 21.981], [9.108, 6.85, 19.635], [2.464, 10.388, 23.372], [9.009, 8.637, 23.738], [5.211, 6.868, 18.231], [6.023, 8.801, 18.204], [3.759, 1.638, 23.744], [3.724, 3.384, 21.786], [6.134, 4.941, 18.266], [6.244, 6.888, 21.984], [1.322, 5.135, 23.795], [10.38, 8.638, 22.268], [5.135, 5.135, 22.271], [7.288, 3.214, 18.247], [7.02, 0.796, 15.01], [10.173, 8.716, 20.14], [8.965, 10.388, 21.781], [4.98, 5.085, 20.168], [4.792, 1.576, 20.19], [6.569, 8.636, 23.798], [2.342, 1.895, 19.566], [4.692, 0.037, 18.098], [1.316, 1.641, 23.796], [10.166, 7.076, 17.99], [8.564, 0.012, 16.199], [2.566, 5.294, 19.303], [3.762, 5.136, 23.74], [9.009, 1.632, 23.741], [7.162, 3.003, 9.415], [0.629, 0.702, 13.847], [0.055, 7.212, 14.642], [10.056, 1.558, 19.998], [9.819, 10.1, 17.912], [3.2, 10.012, 16.274], [3.366, 8.381, 13.254], [5.132, 2.109, 12.966], [2.504, 2.094, 11.848], [9.933, 1.376, 16.025], [5.704, 6.689, 14.79], [0.755, 1.838, 17.917], [1.512, 8.677, 16.196], [9.657, 4.028, 15.821]]}, "structure_after_r2SCAN": {"cell_angstrom": [10.5, 10.5, 29.0], "elements": "Si O O Si Si Si Si O O Si Si O Si O O O O O O Si O O Si O O O O Si O Si O Si O O O O O O Si O O O Si O Si O Si Si O Si O Si Si O O Si O O O O O O O Si O Si O O O O O O O O O Hf Hf Hf O O O Hf O Hf O Hf O Hf Hf Hf O O O Hf O O Hf Hf O O Hf Hf O O O Hf O O Hf O O Hf O O O O O Hf Hf O O Hf O O Hf O O Hf Hf O O O O O O O O O O O Hf O O O Tl Tl Tl O O Lu Tl Tl O O O Lu O Tl", "tags": "00011000001101010111011001100101111101110100111110001101111001001010101012121222221222212211211211212121112211121121212211221222211121121121112211111111111111", "positions_angstrom": [[0.76, 0.581, 5.895], [4.452, 4.374, 8.061], [8.65, 3.185, 6.784], [2.214, 3.758, 11.784], [10.04, 4.977, 10.475], [4.683, 7.5, 6.595], [5.706, 1.906, 5.988], [0.191, 9.733, 6.602], [2.17, 0.05, 5.243], [8.631, 1.666, 6.195], [6.26, 7.234, 10.514], [4.643, 7.284, 10.325], [9.533, 9.768, 7.744], [0.79, 4.143, 11.088], [4.379, 6.017, 5.982], [8.816, 4.827, 11.528], [1.183, 1.844, 6.82], [0.929, 0.755, 10.571], [6.257, 9.195, 13.789], [7.256, 10.46, 13.647], [5.341, 3.475, 5.723], [5.989, 0.119, 9.5], [7.287, 4.858, 12.144], [3.704, 10.429, 7.498], [3.813, 7.754, 7.951], [6.927, 8.661, 10.85], [10.42, 6.535, 10.275], [9.352, 4.511, 7.388], [2.787, 3.875, 6.084], [6.158, 5.371, 14.907], [4.206, 8.718, 5.604], [6.068, 8.385, 15.189], [10.474, 9.606, 8.99], [6.901, 5.427, 16.319], [6.493, 3.621, 11.563], [6.922, 0.476, 12.114], [7.197, 1.58, 5.445], [8.665, 0.159, 10.379], [3.188, 4.396, 9.152], [7.239, 4.88, 13.772], [8.646, 0.603, 7.438], [2.304, 4.132, 13.346], [1.56, 3.396, 7.032], [2.054, 3.38, 8.577], [3.292, 7.3, 9.398], [4.847, 4.422, 14.969], [0.881, 7.594, 11.096], [2.585, 0.842, 10.859], [2.084, 8.11, 10.075], [7.62, 7.162, 7.743], [9.89, 1.242, 5.202], [4.726, 0.668, 8.528], [7.094, 10.236, 10.666], [3.194, 10.144, 11.653], [8.622, 8.436, 7.74], [10.248, 10.168, 10.457], [7.04, 6.709, 9.181], [3.632, 1.253, 9.598], [3.434, 4.204, 10.739], [9.582, 4.357, 8.984], [0.354, 4.46, 6.753], [10.45, 8.92, 11.456], [4.675, 0.869, 5.268], [4.265, 4.461, 6.437], [8.779, 10.045, 14.086], [3.661, 10.243, 5.873], [2.599, 5.88, 9.064], [8.454, 5.859, 7.159], [1.456, 7.006, 12.441], [5.608, 1.663, 7.605], [6.603, 6.27, 11.723], [6.298, 7.531, 6.856], [10.011, 5.47, 20.03], [6.51, 1.976, 23.598], [7.284, 8.692, 16.239], [5.072, 1.975, 22.072], [6.043, 1.987, 18.484], [10.327, 5.47, 22.068], [6.184, 10.724, 21.786], [8.955, 5.469, 23.536], [3.658, 7.23, 21.593], [10.322, 1.974, 22.07], [4.842, 8.983, 16.076], [5.069, 8.976, 22.078], [3.656, 10.728, 21.59], [7.657, 10.723, 23.17], [8.916, 3.714, 21.585], [3.666, 7.168, 19.499], [7.66, 7.222, 23.171], [7.66, 3.719, 23.168], [9.904, 3.807, 17.903], [1.966, 0.318, 17.847], [3.699, 8.98, 23.55], [0.749, 8.988, 17.916], [7.213, 0.483, 17.671], [8.91, 7.224, 21.586], [3.282, 0.354, 19.456], [8.682, 10.701, 19.487], [1.258, 8.975, 23.598], [7.611, 8.838, 19.175], [2.407, 7.224, 23.175], [8.798, 3.801, 19.448], [6.193, 3.723, 21.777], [7.634, 5.759, 19.22], [1.862, 3.556, 16.562], [3.366, 3.876, 19.485], [0.944, 3.722, 21.777], [6.516, 5.47, 23.598], [3.072, 3.47, 15.107], [3.138, 1.532, 15.012], [7.414, 1.763, 19.89], [2.409, 3.722, 23.172], [4.69, 3.649, 17.959], [2.41, 8.714, 19.114], [0.936, 7.224, 21.784], [4.853, 9.098, 19.868], [0.934, 10.725, 21.784], [9.048, 7.186, 19.439], [2.405, 10.726, 23.174], [8.951, 8.974, 23.541], [5.155, 7.181, 18.054], [5.96, 9.11, 18.037], [3.7, 1.975, 23.547], [3.665, 3.721, 21.589], [6.077, 5.264, 18.125], [6.185, 7.225, 21.787], [1.263, 5.472, 23.598], [10.321, 8.975, 22.07], [5.076, 5.472, 22.074], [7.22, 3.543, 18.14], [6.953, 1.051, 14.811], [10.129, 9.048, 19.935], [8.906, 10.725, 21.584], [4.917, 5.4, 19.974], [4.713, 1.918, 19.989], [6.511, 8.974, 23.601], [2.27, 2.223, 19.391], [4.626, 0.342, 17.912], [1.258, 1.978, 23.599], [10.076, 7.412, 17.771], [8.515, 0.325, 16.042], [2.508, 5.618, 19.124], [3.704, 5.473, 23.543], [8.95, 1.969, 23.543], [7.205, 2.973, 9.466], [0.554, 1.078, 13.762], [-0.143, 7.603, 14.512], [9.985, 1.89, 19.784], [9.764, 10.423, 17.715], [3.165, 10.292, 16.148], [3.265, 8.417, 13.249], [5.083, 2.208, 12.933], [2.468, 2.168, 11.792], [9.815, 1.744, 15.862], [5.718, 6.91, 14.63], [0.663, 2.136, 17.768], [1.451, 9.002, 16.026], [9.731, 4.476, 15.687]]}, "run_times": ["melt and quench of 2 cells with the learned potential PET-MAD, 64 runs (158 atoms): 1,978 to 5,809 s each on 4 vCPUs (AMD EPYC, Intel Xeon).", "r²SCAN relaxation, 126 runs (158 atoms): 113 to 1,008 s each on 16 vCPUs (AMD EPYC, Intel Xeon).", "HSE06 single point, 3 runs (158 atoms): 393 to 486 s each on 16 vCPUs (AMD EPYC)."]}